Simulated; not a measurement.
{"formula": "K6BiF12", "space_group": "R-3", "property": "relaxed structure and formation energy", "method": {"name": "r²SCAN", "program": "dft", "known_error": "On oxides and halides in our tests, it missed measured formation enthalpies by 0.07 eV per atom and volumes by 1% on average. Its competing phases and elements may have used any of our builds. Put on one zero, their energies agreed within 0.13 meV per atom in nine of ten, but about one magnetic run in fifty ended in another state."}, "notes": ["A learned potential took the relaxation's first steps, and DFT finished it. No distortion of lower symmetry was looked for, except any that an order of spins or orbitals brings, so the crystal may be unstable against one.", "The values with spin–orbit coupling rest on a further run, with no atom moved and the spins started along c. All the others leave it out. In our tests on four compounds of Pb, formation energies lay 0.12 eV per atom below measured enthalpies on average without the coupling, and 0.03 below with it.", "The hull is built from a list of measured and predicted phases of these elements, in the same method. Most of those were relaxed by a learned potential and then loosely by DFT, which in a few left the potential's cell as it was.", "Without spin–orbit coupling, which lowers free atoms of Tl, Pb, Bi and Po, the cohesive energy is too high.", "The states at the Fermi level are averaged over about 0.1 eV.", "A label such as F1 counts that element's sites, in the structure's order.", "The formation energy is relative to bcc K, rhombohedral Bi and F₂ molecules.", "Our list of phases has no other structure of this formula, so none was compared.", "r²SCAN can give a metal moments that are too large, or that the real one lacks, and can choose the wrong order."], "caution": "Some of these results are doubtful; see the notes after them.", "structure": {"cell": {"a": 11.392, "c": 10.66}, "sites": [["K", "18f", 0.0316, 0.2403, 0.6367], ["Bi", "3a", 0, 0, 0], ["F", "18f", 0.027, 0.2292, 0.3943], ["F", "18f", 0.0296, 0.1582, 0.8939]], "relaxed_in": "r²SCAN", "before_relaxation": {"source": "a calculated one from the Alexandria database", "space_group": "R-3", "cell": {"a": 11.551, "c": 10.867}, "sites": [["K", "18f", 0.0309, 0.2389, 0.6374], ["Bi", "3a", 0, 0, 0], ["F", "18f", 0.027, 0.2296, 0.3968], ["F", "18f", 0.0358, 0.1616, 0.8935]]}}, "values": {"formation_energy_eV_per_atom": -2.497, "energy_above_hull_meV_per_atom": 106, "cohesive_energy_eV_per_atom": 3.44, "band_gap_eV": 0.0, "states_at_fermi_level_per_eV_per_atom": 0.64, "unenhanced_sommerfeld_coefficient_mJ_per_K2_per_mol_of_atoms": 1.51, "density_g_per_cm3": 2.79, "volume_Å3_per_atom": 21.02, "magnetic_order": "ferromagnetic", "kind_of_order_is_decided_in_this_method": false, "net_moment_μB_per_formula_unit": 1.0, "formation_energy_with_spin_orbit_eV_per_atom": -2.47, "band_gap_with_spin_orbit_eV": 0.0, "states_at_fermi_level_with_spin_orbit_per_eV_per_atom": 0.64, "dimensions_of_bonding": 3, "is_polar": false, "nearest_neighbours_Å": {"Bi–F": 2.01, "K–F": 2.52}, "neighbours": {"K": "7 F at 2.52 to 3.40 Å", "Bi": "6 F at 2.01 Å [BiF₆ octahedron]", "F1": "4 K (2 at 2.52, 1 at 2.58 and 1 at 2.59 Å)", "F2": "1 Bi at 2.01 Å and 3 K (1 at 2.89, 1 at 3.05 and 1 at 3.40 Å)"}, "shortest_distances_of_other_pairs_Å": {"K–K": 3.89}, "lowest_mixture_of_other_formulas": [{"formula": "K3BiF8", "space_group": "C2/c", "share_of_atoms": 0.632, "formation_energy_eV_per_atom": -2.634, "structure_is_by_analogy": true}, {"formula": "KF", "space_group": "Fm-3m", "share_of_atoms": 0.21, "formation_energy_eV_per_atom": -2.929, "structure_is_from": "the Materials Project"}, {"formula": "KF2", "space_group": "I4/mmm", "share_of_atoms": 0.158, "formation_energy_eV_per_atom": -2.048, "structure_is_from": "our own calculations"}], "energy_above_that_mixture_meV_per_atom": 106}, "notes_on_the_results": {"notes": ["The magnetic order is undecided, since the lowest states are too close to rank with confidence.", "Any gap is under 0.05 eV. Its Fermi level lies less than 0.1 eV below a gap of about 1.3 eV, with 1 hole between them for every 19 atoms. The crystal's carriers and moments are those of holes in its anions' p bands. A functional without exact exchange spreads such holes too far, and so can a hybrid on the same symmetric structure. A real crystal would probably trap them, on single anions or in bonds between two, and not be a magnetic metal."]}, "run_times": {"relaxation_and_ground_state": ["The learned potential PET-MAD, first guess at the structure, which DFT may not use (19 atoms): 17 s on 4 vCPUs (AMD EPYC).", "r²SCAN single point, 2 runs (19 atoms): 9 s (54 k-points, light settings) and 11 s (3×3×3 k-mesh, spin-polarised) on 4 vCPUs (AMD EPYC).", "r²SCAN single point, 12 runs (spin-polarised): from 6 s to 35 s (both of those: 19 atoms, 54 k-points, light settings) on 16 vCPUs, summing to 2.7 min.", "r²SCAN relaxation (19 atoms, 5×5×5 k-mesh, spin-polarised, 6 steps): 13 s on 16 vCPUs (AMD EPYC).", "r²SCAN single point with band energies, 2 runs (19 atoms, 250 k-points, spin-polarised): 34 s (bands at 33 k-points) and 45 s (bands at 108 k-points) on 16 vCPUs (Intel Xeon).", "r²SCAN single point with density of states (19 atoms, 54 k-points, 432-point k-mesh for the density of states, spin-polarised): 12 s on 16 vCPUs (AMD EPYC).", "r²SCAN+SOC single point with density of states (19 atoms, 54 k-points, 432-point k-mesh for the density of states): 2.4 min on 16 vCPUs (AMD EPYC).", "Together these used 1.9 vCPU-hours."]}}